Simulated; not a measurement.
{"formula": "ScGa2AlO6", "space_group": "C2/c", "property": "large polarons", "method": {"name": "r²SCAN, by Fröhlich's model and Feynman's solution of it, from the band masses, the Born charges and the vibrations at Γ", "program": "dft", "known_error": "In our tests on six simple semiconductors and halides, the electrons' coupling lay within 20% of the value that follows from measurements in five (listed by Devreese, arXiv:cond-mat/0004497) and was half of it in CuCl (whose measured phonon we took from memory), and holes, edges of d or f bands and compounds of Pb, Bi or Po weren't tested."}, "notes": ["Masses are in electron masses, at the polar phonons' energy from each band edge, and α is the Fröhlich coupling. The model leaves out short-range forces, which can trap a carrier whatever its α.", "Here k is in the reciprocal vectors of the cell that is given.", "The remaining notes are on the crystal's structure and ground state.", "The gap in r²SCAN is typically 20 to 30% too narrow, by our tests."], "values": {"electron_frohlich_coupling": 1.58, "electron_polaron_binding_meV": 128, "electron_polaron_mass_m_e": 0.55, "hole_frohlich_coupling": 4.13, "hole_polaron_binding_meV": 348, "hole_polaron_mass_m_e": 8.5, "mean_longitudinal_polar_phonon_meV": 79}, "structure": {"cell": {"a": 9.391, "b": 8.886, "c": 5.202, "beta": 98.39}, "sites": [["Sc", "4e", 0, 0.097, 0.25], ["Ga", "8f", 0.1859, 0.4072, 0.2965], ["Al", "4e", 0, 0.7262, 0.25], ["O", "8f", 0.1057, 0.2587, 0.0819], ["O", "8f", 0.1139, 0.0988, 0.6319], ["O", "8f", 0.1305, 0.4127, 0.6276]], "relaxed_in": "r²SCAN", "starting_structure": "a calculated one from the Alexandria database"}, "ground_state": {"method": "r²SCAN", "program": "dft", "energy_above_hull_meV_per_atom": 36, "magnetic_order": "none"}, "notes_on_the_results": {"notes": ["ε∞ is 3.65 and ε₀ is 11.5, and 1/ε∞ − 1/ε₀, as a mean over directions, is 0.187. The longitudinal polar modes that screen most lie between 49 and 101 meV.", "Electrons, at Γ: the conductivity mass is 0.41, and α uses ⟨√m⟩² = 0.40. Summed over the polar modes, α is 1.58, and with a mean phonon of 79 meV the length √(ħ/2mω) is 11.0 Å. The polaron is bound by 128 meV, and its mass is 0.55.", "Holes, at the zone-boundary point k = (1, 0, 0): the conductivity mass is 2.5, and α uses ⟨√m⟩² = 2.8. Summed over the polar modes, α is 4.13, and with a mean phonon of 79 meV the length √(ħ/2mω) is 4.2 Å. The polaron is bound by 348 meV, and its mass is 8.5. With the band's anisotropy, the coupling adds to the polaron's mass, to first order, as α = 5.26 would in a round band. By direction and band, the masses run from about 1.1 to 8.7 or more, so one mass stands for them only roughly. So heavy a carrier, with so short a length, may really be a small polaron, which this model doesn't describe.", "Each band within 0.12 eV of an edge is calculated out to 0.4 Å⁻¹ from it, and interpolated smoothly between the calculated directions. The conductivity mass is from the carriers' mean squared speed in those bands, by Boltzmann's weights. Their kT is set to two fifths of the phonons' energy, so that a parabolic band's current would be carried at that energy.", "For the coupling and the range of masses, a band is taken as a parabola in each direction, which understates α and the polaron's mass where it flattens further out. Where it doesn't reach the phonons' energy, the parabola is fitted where it comes nearest to that, and is rough. In the coupling, a split-off band counts by its Boltzmann factor at 300 K, or is left out if it's over 0.04 eV away and flat in some direction. A polaron's mass is the conductivity mass times the factor that Feynman's whole solution gives for the ellipsoid that best fits its band."]}, "run_times": {"this_property": ["r²SCAN DFPT Γ-point phonons, permittivity and Born charges with their ground state (20 atoms, 48 k-points, further k-points of its own for the field's response): 53 s on 16 vCPUs (AMD EPYC).", "r²SCAN single point with band energies, 2 runs (20 atoms, 48 k-points, bands at 105 k-points): 9 to 11 s each on 16 vCPUs (AMD EPYC).", "r²SCAN single point with band energies (20 atoms, 48 k-points, bands at 169 k-points): 76 s on 4 vCPUs (Intel Xeon).", "Together these used 25 vCPU-minutes."]}}